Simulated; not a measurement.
{"formula": "MnNbMoO6", "space_group": "P4_2nm", "property": "refractive index and optical absorption", "method": {"name": "r²SCAN+U by independent particles, moved to HSE06's gap, without excitons, local fields, phonons or spin–orbit coupling", "program": "dft", "known_error": "We have no test on magnets, and in our tests on 54 other crystals with direct gaps over 1.2 eV, it missed the refractive index measured below the gap by 3% on average."}, "notes": ["In a magnet one shift for all transitions is crude, and those within an ion's own shell, which colour many such crystals, are missing.", "The onsets share the error of HSE06's gap. In our tests on 44 magnetic insulators of 3d metals, HSE06 missed the measured gap, mostly an edge of absorption, by 0.7 eV on average, and was usually too wide.", "The remaining notes are on the crystal's structure and ground state.", "The gap in r²SCAN+U may be too narrow, but a U on Mo or W can also open a gap in a crystal that is really a metal.", "r²SCAN+U can choose the wrong magnetic order, or give one to a crystal that really has none."], "caution": "Some of these results are doubtful; see the notes after them.", "structure": {"cell": {"a": 4.697, "c": 9.436}, "sites": [["Mn", "2a", 0, 0, 0], ["Nb", "2a", 0, 0, 0.3413], ["Mo", "2a", 0, 0, 0.6666], ["O", "4c", 0.1898, 0.1898, 0.499], ["O", "4c", 0.2081, 0.2081, 0.8225], ["O", "4c", 0.215, 0.215, 0.1787]], "relaxed_in": "r²SCAN+U (U = 1.7 eV on Mn and 2.7 eV on Mo)", "starting_structure": "a calculated one from the Alexandria database"}, "values": {"refractive_index_at_long_wavelengths": 2.62, "electronic_permittivity": 6.89, "refractive_index_at_589_nm": 3.3, "refractive_index_at_589_nm_by_polarisation": {"across c": 3.59, "along c": 2.64}, "birefringence_at_long_wavelengths": 0.238, "birefringence_at_589_nm": 0.946, "abbe_number": null, "onset_of_direct_absorption_at_1_per_μm_eV": 1.88, "onset_above_band_gap_eV": 0.14, "onset_of_direct_absorption_at_10_per_μm_eV": 2.25, "direct_absorption_at_589_nm_per_μm": 9.0, "efficiency_of_an_ideal_solar_cell_0.5_μm_thick_by_direct_absorption_percent": 22.7}, "ground_state": {"method": "r²SCAN+U", "program": "dft", "energy_above_hull_meV_per_atom": 52, "magnetic_order": "antiferromagnetic"}, "notes_on_the_results": {"notes": ["Every transition is moved up by 0.78 eV, which makes the least direct gap 1.88 eV, as in HSE06. The band gap in HSE06 is 1.73 eV, and without phonons nothing is absorbed between the two.", "The transition across r²SCAN+U's least direct gap is weak: its Kane energy 2|p|²/m is 0.01 eV, as a mean over polarisations (0.02 across c and 0.00 along c). The first transition at that point whose mean Kane energy is 1 eV or more lies 2.81 eV higher.", "The polarisations' onsets lie close together: their spread, from where one reaches 1 per μm to where all do, is 0.01 eV.", "Up to 9 eV, the mean ε₂, smoothed by 0.1 eV, has peaks of 7.0 at 2.4 eV, 5.2 at 4.0 eV, 5.8 at 4.8 eV and 5.9 at 6.2 eV.", "Light of 589 nm lies above the direct gap, so the index there is the real part of a complex one, which we haven't tested and which can change fast with the wavelength. The mean index doesn't rise from 656 nm to 486, where it is 3.17 and 2.44, so it has no Abbe number.", "Sunlight (AM1.5G) offers 21.5 mA/cm² above the band gap of 1.73 eV, of which a film 500 nm thick on a mirror, with no reflection at its front, absorbs 17.2 by direct transitions. With only the radiative loss of a perfect absorber with that gap, a film's efficiency would be 22.7%.", "HSE06 can hold up moments and open a false gap in a compound of a 4d or 5d metal that is really a metal, as many ruthenates and molybdates are."]}, "run_times": {"this_property": ["HSE06 single point with band energies (36 atoms, 32 k-points, bands at 3 k-points, spin-polarised): 56 s on 32 vCPUs (AMD EPYC).", "r²SCAN+U single point with independent-particle optics (36 atoms, 100 k-points, 50-point k-mesh for the optics, 312 bands, k·p interpolation between the k-points, spin-polarised): 2.4 min on 16 vCPUs (AMD EPYC).", "r²SCAN+U single point with independent-particle optics (36 atoms, 100 k-points, 1 k-point for the optics, 105 empty bands, spin-polarised): 54 s on 16 vCPUs (AMD EPYC).", "Together these used 83 vCPU-minutes."]}}